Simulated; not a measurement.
{"formula": "C5H3ClCuN2O2", "space_group": "Pc", "property": "effective masses", "method": {"name": "r²SCAN+rVV10 without spin–orbit coupling or phonons, as the bare bands' conductivity masses, averaged over each edge's carriers at 300 K", "program": "The DFT code and BoltzTraP2 26.3.1"}, "notes": ["A carrier's mass is the harmonic mean over directions.", "The distance to the next band is the least at one k-point, among the states within 0.1 eV of the edge.", "The moments are held in their order, which a real crystal may have lost at 300 K. Another order, even of nearly the same energy, can halve or double a heavy mass.", "Values are capped at 50 mₑ. A heavier mass is only rough, and the interpolation's noise can make it far too light.", "Coordinates of k are in the reciprocal axes of the conventional cell.", "The remaining notes are on the crystal's structure and ground state.", "Another structure of this formula may hold other molecules, as an isomer does, and then isn't a form of the same compound.", "r²SCAN binds monovalent Cu in oxides too weakly against divalent Cu and the metal, by about 0.1 eV for each Cu atom in our test against measurement. So it makes Cu₂O unstable against CuO and Cu, though the real one is stable. r²SCAN binds monovalent Cu in halides too weakly against divalent Cu and the metal, by 0.3 to 0.5 eV for each Cu atom in our tests against measurement. So it makes the real CuCl, CuBr and CuI unstable, and halides with less Cu too stable.", "Without a U, the gap in r²SCAN+rVV10 of a compound with moments on an open d shell can be several times too narrow.", "r²SCAN+rVV10 can choose the wrong magnetic order, or give one to a crystal that really has none."], "caution": "Some of these results are doubtful; see the notes after them.", "structure": {"cell": {"a": 6.897, "b": 10.375, "c": 9.583, "beta": 107.2}, "sites": [["Cu", "2a", 0, 0.2078, 0], ["Cu", "2a", 0.4452, 0.2798, 0.4653], ["C", "2a", 0.0453, 0.2732, 0.7296], ["C", "2a", 0.1249, 0.2929, 0.6149], ["C", "2a", 0.33, 0.1624, 0.8559], ["C", "2a", 0.4089, 0.1804, 0.739], ["C", "2a", 0.6079, 0.3711, 0.2204], ["C", "2a", 0.6921, 0.0766, 0.4354], ["C", "2a", 0.7117, 0.1755, 0.327], ["C", "2a", 0.7265, 0.3507, 0.1271], ["C", "2a", 0.8307, 0.1558, 0.2361], ["C", "2a", 0.8438, 0.3241, 0.7316], ["O", "2a", 0.5815, 0.1102, 0.5149], ["O", "2a", 0.7285, 0.3726, 0.6197], ["O", "2a", 0.7776, 0.0287, 0.9391], ["O", "2a", 0.8057, 0.3118, 0.8535], ["N", "2a", 0.1492, 0.2095, 0.8503], ["N", "2a", 0.3082, 0.2468, 0.6205], ["N", "2a", 0.6021, 0.2831, 0.3196], ["N", "2a", 0.8382, 0.2443, 0.1367], ["H", "2a", 0.0448, 0.3491, 0.5202], ["H", "2a", 0.4117, 0.1087, 0.9523], ["H", "2a", 0.5536, 0.1397, 0.7419], ["H", "2a", 0.5173, 0.4572, 0.2135], ["H", "2a", 0.7295, 0.4204, 0.0443], ["H", "2a", 0.9195, 0.069, 0.2427], ["Cl", "2a", 0.2389, 0.0991, 0.1644], ["Cl", "2a", 0.2608, 0.4553, 0.3769]], "relaxed_in": "r²SCAN+rVV10", "starting_structure": "a measured one from the Crystallography Open Database"}, "values": {"electron_mass_mₑ": "over 50", "electron_masses_by_direction_mₑ": {"along b": "over 50", "at 2° from [10−1]": "over 50", "at 17° from [101]": "over 50"}, "electron_mass_within_layers_mₑ": "over 50", "electron_density_of_states_mass_mₑ": 18, "effective_density_of_conduction_states_at_300_K_per_cm3": 2e+21, "conduction_bottom_at": "zone-boundary point k = (0, 0.5, 0)", "distance_to_the_next_conduction_band_of_its_spin_eV": 0.01, "hole_mass_mₑ": 30, "hole_masses_by_direction_mₑ": {"at 20° from c": 12, "at 20° from the normal to the bc plane": "over 50", "along b": "over 50"}, "hole_mass_within_layers_mₑ": 21, "hole_density_of_states_mass_mₑ": 14, "effective_density_of_valence_states_at_300_K_per_cm3": 1.3e+21, "valence_top_at": "zone-boundary point k = (0, 0, 0.5)", "distance_to_the_next_valence_band_of_its_spin_eV": 0.01}, "ground_state": {"method": "r²SCAN+rVV10", "program": "dft", "energy_above_hull_meV_per_atom": 222, "magnetic_order": "antiferromagnetic", "kind_of_order_is_decided_in_this_method": false}, "notes_on_the_results": {"notes": ["Electrons, whose edge lies at the zone-boundary point k = (0, 0.5, 0): 59 mₑ along b, 67 at 2° from [10−1] and 360 at 17° from [101], with a harmonic mean of 86. Within the layers the mass runs from 67 mₑ at 2° from [10−1] to 360 at 17° from [101], with a harmonic mean of 110. Their density-of-states mass, with all bands and valleys, is 18.5 mₑ. At the edge's own wavevector, the next band of its spin lies 0.06 eV higher. Among the states within 0.1 eV of the edge, that vertical distance falls to about 0.01 eV.", "Holes, whose edge lies at the zone-boundary point k = (0, 0, 0.5): 11.5 mₑ at 20° from c, 99 at 20° from the normal to the bc plane and 420 along b, with a harmonic mean of 30.3. Within the layers the mass runs from 11.5 mₑ at 20° from c to 99 at 20° from the normal to the bc plane, with a harmonic mean of 20.7, or 18.8 with the heavier counted as 50. Their density-of-states mass, with all bands and valleys, is 14.0 mₑ. At the edge's own wavevector, the next band of its spin lies 0.05 eV lower. Among the states within 0.1 eV of the edge, that vertical distance falls to about 0.01 eV.", "HSE06 puts the conduction bottom at zone-boundary point k = (0.5, 0, −0.5), so the electrons' masses may differ from these.", "The gap of these bands, 1.64 eV, is well under HSE06's, 3.45, but HSE06 can overstate the gaps of such compounds, so either may be the nearer.", "The remaining notes are on the crystal's structure and ground state.", "Another structure of this formula, a measured one (COD 4305661) in space group Pbcm, lies 22 meV per atom below the crystal.", "The magnetic order is undecided, since the lowest states are too close to rank with confidence.", "The gap depends on the order: in r²SCAN+rVV10 and on the same k-points, another state, with a net moment of 0.5 μB per formula unit, has a gap that is 0.06 eV narrower."], "on_the_method": {"known_error": "We have no test on magnets or on bands as narrow as its electrons' and holes', whose masses depend strongly on the functional, and whose real carriers often hop as small polarons."}}, "run_times": {"this_property": ["r²SCAN+rVV10 single point with band energies, 4 runs (56 atoms, 60 k-points, spin-polarised): from 2.0 min (bands at 42 k-points) to 11 min (bands at 320 k-points) on 16 vCPUs (AMD EPYC), summing to 26 min.", "BoltzTraP2, band interpolation and Boltzmann transport (56 atoms, 14 bands, 127 irreducible k-points): 4 s on 4 vCPUs (AMD EPYC).", "Together these used 6.8 vCPU-hours."]}}